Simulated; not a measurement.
{"formula": "La3Au7Ga4", "space_group": "C2/m", "property": "electric field gradients and quadrupole couplings", "method": {"name": "r²SCAN", "program": "dft", "known_error": "These runs use's own PAW data, which differ from the ground state's."}, "notes": ["The gradients are for atoms at rest. Vzz is the tensor's principal value of largest size. A coupling is the size of eQVzz/h, for the isotope's tabulated quadrupole moment Q (Stone, IAEA, INDC(NDS)-0833, 2021). A site's number counts its element's sites in the structure's order.", "Spin–orbit coupling is left out, which can move the gradients at and beside Au. In our tests it moved some heavy elements' by next to nothing, and Bi's in Bi₂Se₃ by over half."], "caution": "Some of these results are doubtful; see the notes after them.", "values": {"sites": {"La1": {"Vzz_1e21_V_per_m2": 6.99, "asymmetry": 0.45, "isotope": "139La", "quadrupole_coupling_size_MHz": 34.8, "highest_NQR_line_MHz": 7.3}, "La2": {"Vzz_1e21_V_per_m2": -7.6, "asymmetry": 0.53, "isotope": "139La", "quadrupole_coupling_size_MHz": 37.9, "highest_NQR_line_MHz": 7.87}, "Au1": {"Vzz_1e21_V_per_m2": 16.3, "asymmetry": 0.79, "Vzz_axis": "along b", "isotope": "197Au", "quadrupole_coupling_size_MHz": 216, "highest_NQR_line_MHz": 118}, "Au2": {"Vzz_1e21_V_per_m2": -10.9, "asymmetry": 0.96, "Vzz_axis": "along b", "isotope": "197Au", "quadrupole_coupling_size_MHz": 144, "highest_NQR_line_MHz": 82.2}, "Au3": {"Vzz_1e21_V_per_m2": -15.8, "asymmetry": 0.24, "Vzz_axis": "at 42° to its shortest bond (to Ga)", "isotope": "197Au", "quadrupole_coupling_size_MHz": 208, "highest_NQR_line_MHz": 105}, "Au4": {"Vzz_1e21_V_per_m2": 19.9, "asymmetry": 0.89, "Vzz_axis": "at 57° to its shortest bond (to Ga)", "isotope": "197Au", "quadrupole_coupling_size_MHz": 263, "highest_NQR_line_MHz": 147}, "Ga1": {"Vzz_1e21_V_per_m2": -4.1, "asymmetry": 0.85, "isotope": "69Ga", "quadrupole_coupling_size_MHz": 17.0, "highest_NQR_line_MHz": 9.44}, "Ga2": {"Vzz_1e21_V_per_m2": 4.95, "asymmetry": 0.59, "isotope": "69Ga", "quadrupole_coupling_size_MHz": 20.5, "highest_NQR_line_MHz": 10.8}}}, "structure": {"cell": {"a": 16.594, "b": 4.493, "c": 9.584, "beta": 124.88}, "sites": [["La", "2a", 0, 0, 0], ["La", "4i", 0.3151, 0, 0.3144], ["Au", "2c", 0, 0, 0.5], ["Au", "4i", 0.1384, 0, 0.8731], ["Au", "4i", 0.3236, 0, 0.6923], ["Au", "4i", 0.4979, 0, 0.2699], ["Ga", "4i", 0.1298, 0, 0.4111], ["Ga", "4i", 0.3253, 0, 0.9647]], "relaxed_in": "r²SCAN", "starting_structure": "a calculated one from the Alexandria database"}, "ground_state": {"method": "r²SCAN", "program": "dft", "energy_above_hull_meV_per_atom": 51, "magnetic_order": "none"}, "notes_on_the_results": {"notes": ["By Löwdin's projections in the DFT code, Au1's d orbitals hold 9.63 electrons, and dxy + dx²−y² − (dxz + dyz)/2 − dz² is −0.04, with z along the axis of Vzz; Au3's d orbitals hold 9.57 electrons, and dxy + dx²−y² − (dxz + dyz)/2 − dz² is +0.02, with z along the axis of Vzz; Au4's d orbitals hold 9.63 electrons, and dxy + dx²−y² − (dxz + dyz)/2 − dz² is −0.02, with z along the axis of Vzz. These counts move charge from anions to cations, so they compare only between sites with like neighbours, and to about 0.03 electron. A positive imbalance makes Vzz more positive, but uneven p orbitals, which aren't counted, often outweigh it.", "The gradient at Au1, Au2, Au3 and Au4 is less sure than the known error says. Those of linear gold(I) were 11 to 38% too small, and those of square-planar gold(III) up to 1.9 mm/s off, most of all where the measured one is near zero.", "At La1, La2, Ga1 and Ga2, a coarser mesh of k-points may change the gradient by up to a quarter, or by 0.04 × 10²¹ V/m² where it is small.", "Where the asymmetry is near 1, Vzz's sign and axis say little."]}, "run_times": {"this_property": ["r²SCAN single point with electric field gradients (14 atoms, 675 k-points): 1.9 min on 16 vCPUs (Intel Xeon).", "r²SCAN single point with electric field gradients on a coarser k-mesh as a check (14 atoms, 324 k-points): 93 s on 4 vCPUs (Intel Xeon).", "r²SCAN single point (14 atoms, 324 k-points): 30 s on 16 vCPUs (AMD EPYC).", "Together these used 44 vCPU-minutes."]}}